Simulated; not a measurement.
{"formula": "Ti4Ru3Ga", "space_group": "P4/mmm", "property": "Mössbauer parameters", "of": {"nucleus": "99Ru"}, "method": {"name": "r²SCAN", "program": "dft", "known_error": "In our tests its isomer shifts missed 11 measured ones by 0.06 mm/s on average, of a range of 1.9."}, "notes": ["The parameters are for atoms at rest. Velocities are for the γ ray of 89.4 keV. The coupling is eQVzz, for the excited level's tabulated quadrupole moment Q of +231 mb (Stone, IAEA, INDC(NDS)-0833, 2021). A site's number counts its element's sites in the structure's order.", "The isomer shift is against Ru metal, from the density at the nucleus by a straight line that is fitted to the measured shifts of 11 sites. Four of those are complex ions, which we calculated in salts of our own choice. We haven't compared this nucleus's calculated couplings with measured ones."], "values": {"sites": {"Ru1": {"isomer_shift_mm_per_s": 0.02, "quadrupole_coupling_mm_per_s": 0.02, "Vzz_1e21_V_per_m2": 0.3, "asymmetry": 0, "Vzz_axis": "along c"}, "Ru2": {"isomer_shift_mm_per_s": 0.05, "quadrupole_coupling_mm_per_s": 0.09, "Vzz_1e21_V_per_m2": 1.11, "asymmetry": 0, "Vzz_axis": "along c"}}, "mean_isomer_shift_mm_per_s": 0.04}, "structure": {"cell": {"a": 3.092, "c": 12.266}, "sites": [["Ti", "2g", 0, 0, 0.1229], ["Ti", "2g", 0, 0, 0.3681], ["Ru", "1c", 0.5, 0.5, 0], ["Ru", "2h", 0.5, 0.5, 0.2488], ["Ga", "1d", 0.5, 0.5, 0.5]], "relaxed_in": "r²SCAN", "starting_structure": "a calculated one from the Alexandria database"}, "ground_state": {"method": "r²SCAN", "program": "dft", "energy_above_hull_meV_per_atom": 46, "magnetic_order": "none"}, "notes_on_the_results": {"notes": ["By Löwdin's projections, Ru1's d orbitals hold 7.42 electrons, and dxy + dx²−y² − (dxz + dyz)/2 − dz² is 0.00, with z along the axis of Vzz; Ru2's d orbitals hold 7.39 electrons, and dxy + dx²−y² − (dxz + dyz)/2 − dz² is +0.01, with z along the axis of Vzz. These counts move charge from anions to cations, so they compare only between sites with like neighbours, and to about 0.03 electron. A positive imbalance makes Vzz more positive, but uneven p orbitals, which aren't counted, often outweigh it."]}, "run_times": {"this_property": ["r²SCAN single point with electric field gradients (8 atoms, 3,380 k-points): 19 s on 16 vCPUs (AMD EPYC).", "r²SCAN single point with electric field gradients (8 atoms, 1,734 k-points): 29 s on 4 vCPUs (AMD EPYC).", "r²SCAN single point (8 atoms, 726 k-points): 19 s on 4 vCPUs (AMD EPYC).", "Together these used 8.3 vCPU-minutes."]}}